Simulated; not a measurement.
{"material": "amorphous Fe₅₇Co₂₁Ta₁₂Mo₁₀", "nominal_atomic_percent": {"Co": 21.0, "Fe": 57.0, "Mo": 10.0, "Ta": 12.0}, "how_its_cells_were_made": "The learned potential PET-OMat-S 1.0 cooled 4 melts of about 100 atoms (starting temperature 1900 to 2000 K) at 15 to 48 K/ps, with its pressure corrected to DFT's, to 45% of their starting temperature, and then to 300 K in a few ps. VASP, in r²SCAN at one k-point, with collinear spin from a ferromagnetic start, then relaxed each glass's atoms and volume at 0 K. So fast a quench leaves more disorder than a real glass has, and the composition may really crystallise or unmix.", "cell": "Number 2 of 4. One cell's values scatter about the glass's.", "atoms_in_the_cell": {"Co": 22, "Fe": 58, "Mo": 10, "Ta": 12}, "structure": {"method": "A learned potential's quench, relaxed in r²SCAN by VASP.", "cubic_cell_side_angstrom": 10.934, "positions_angstrom": {"Co": [[5.34, 5.38, 2.35], [8.97, 10.37, 2.08], [10.04, 5.96, 0.39], [0.28, 3.65, 5.74], [4.18, 10.19, 2.79], [8.64, 0.7, 7.22], [6.33, 2.87, 1.55], [4.35, 9.54, 0.07], [5.72, 0.09, 9.8], [4.79, 1.29, 5.8], [4.68, 3.4, 7.42], [7.8, 3.1, 10.33], [10.35, 5.82, 8.91], [9.32, 1.43, 9.51], [1.69, 9.0, 7.98], [6.56, 4.22, 8.47], [2.0, 0.38, 8.18], [5.14, 2.6, 10.18], [3.49, 0.88, 10.18], [1.81, 10.37, 3.69], [10.5, 0.48, 3.46], [2.28, 3.11, 0.11]], "Fe": [[2.65, 7.39, 10.46], [4.36, 1.2, 8.02], [0.83, 1.14, 10.36], [0.51, 5.85, 4.13], [9.53, 6.21, 2.78], [3.36, 7.96, 6.4], [2.0, 9.92, 10.23], [6.18, 10.59, 7.38], [6.34, 6.4, 9.04], [6.63, 10.39, 2.89], [10.66, 5.73, 6.52], [0.89, 4.4, 1.85], [4.83, 6.65, 4.8], [1.95, 3.61, 4.07], [3.98, 9.79, 8.22], [2.98, 5.73, 3.28], [8.1, 8.33, 2.86], [7.53, 6.68, 1.09], [4.11, 7.53, 8.71], [3.22, 5.5, 0.96], [2.55, 2.65, 8.85], [10.39, 3.2, 3.52], [1.3, 5.35, 10.38], [2.45, 10.44, 6.01], [8.87, 10.11, 4.52], [3.21, 1.37, 4.01], [10.82, 10.19, 6.07], [2.64, 2.52, 6.38], [7.05, 9.29, 0.65], [4.3, 5.67, 7.03], [8.27, 5.3, 9.96], [9.51, 1.8, 5.42], [0.95, 6.73, 1.76], [7.21, 6.23, 3.76], [2.8, 0.41, 1.35], [6.65, 5.26, 6.13], [5.54, 1.61, 3.58], [8.87, 4.5, 4.92], [6.66, 3.91, 3.67], [9.7, 8.2, 1.16], [8.37, 6.29, 7.48], [9.73, 10.3, 10.81], [7.94, 10.48, 9.25], [1.11, 4.23, 7.91], [9.94, 1.73, 1.18], [5.2, 0.72, 1.14], [10.46, 7.93, 7.62], [6.06, 4.73, 0.14], [2.74, 8.03, 4.11], [10.49, 10.2, 8.58], [6.18, 8.77, 9.24], [6.86, 8.6, 4.82], [6.9, 1.81, 8.59], [0.99, 1.41, 5.01], [6.98, 0.24, 5.27], [0.54, 10.35, 1.43], [0.98, 7.91, 5.76], [2.32, 5.59, 5.67]], "Mo": [[0.37, 7.96, 10.18], [5.9, 7.85, 6.89], [7.59, 0.98, 0.53], [1.23, 1.9, 2.28], [9.15, 7.36, 5.22], [4.72, 9.79, 5.05], [1.8, 6.56, 8.08], [10.5, 3.51, 10.21], [8.31, 9.14, 7.03], [5.06, 7.14, 0.18]], "Ta": [[6.94, 2.66, 5.99], [9.05, 3.7, 7.76], [0.14, 1.77, 7.65], [5.38, 7.99, 2.65], [2.56, 8.61, 1.68], [10.87, 8.62, 3.45], [8.13, 1.68, 3.26], [8.56, 4.15, 1.59], [3.88, 4.93, 9.51], [3.87, 3.22, 1.98], [4.44, 3.88, 4.85], [8.66, 7.93, 9.65]]}}, "density": {"method": "The volume that VASP's r²SCAN gave after the learned potential's quench.", "known_error": "Against 31 measured amorphous metals it was 3% high on average, and its root-mean-square error in a change was 9%.", "g_per_cm3": 9.74}}